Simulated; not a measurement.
{"formula": "Rb2Ce2MgS6", "space_group": "C2/m", "property": "relaxed structure and formation energy", "method": {"name": "r²SCAN+rVV10", "program": "dft", "known_error": "On compounds with a large volume per atom in our tests, it missed measured formation enthalpies by 0.06 eV per atom and volumes by 1.7% on average. Its competing phases and elements may have used any of our builds. Put on one zero, their energies agreed within 0.13 meV per atom in nine of ten, but about one magnetic run in fifty ended in another state."}, "notes": ["A learned potential took the relaxation's first steps, and DFT finished it. No distortion of lower symmetry was looked for, except any that an order of spins or orbitals brings, so the crystal may be unstable against one.", "The hull is built from a list of measured and predicted phases of these elements, in the same method. Most of those were relaxed by a learned potential and then loosely by DFT, which in a few left the potential's cell as it was.", "A label such as S1 counts that element's sites, in the structure's order.", "The formation energy is relative to bcc Rb, fcc Ce, hcp Mg and orthorhombic S₈.", "Our list of phases has no other structure of this formula, so none was compared.", "r²SCAN leaves the 4f electron of trivalent Ce at the Fermi level, which can make an insulator a metal. A partly filled 4f shell has several states in r²SCAN, and a calculation can end in one that is up to 0.1 eV per atom above the lowest.", "The gap in r²SCAN+rVV10 is typically 20 to 30% too narrow, by our tests."], "caution": "Some of these results are doubtful; see the notes after them.", "values": {"formation_energy_eV_per_atom": -1.821, "energy_above_hull_meV_per_atom": 61, "cohesive_energy_eV_per_atom": 4.61, "band_gap_eV": 1.55, "gap_is_direct": false, "least_direct_gap_eV": 1.57, "density_g_per_cm3": 3.48, "volume_Å3_per_atom": 28.97, "magnetic_order": "none", "dimensions_of_bonding": 3, "is_polar": false, "nearest_neighbours_Å": {"Mg–S": 2.65, "Ce–S": 2.72, "Rb–S": 3.32}, "neighbours": {"Rb": "6 S (4 at 3.32 and 2 at 3.37 Å)", "Ce": "6 S (2 at 2.72 and 4 at 2.73 Å) [CeS₆ octahedron, angles 84 to 96°]", "Mg": "6 S (2 at 2.65 and 4 at 2.70 Å) [MgS₆ octahedron, angles 86 to 94°]", "S1": "1 Mg at 2.65 Å, 2 Ce at 2.73 Å and 2 Rb at 3.32 Å", "S2": "1 Mg at 2.70 Å, 2 Ce at 2.72 and 2.73 Å and 2 Rb at 3.32 and 3.37 Å"}, "shortest_distances_of_other_pairs_Å": {"Rb–Rb": 3.93, "Ce–Ce": 3.97, "Ce–Mg": 3.98}, "lowest_mixture_of_other_formulas": [{"formula": "RbCeS2", "space_group": "R-3m", "share_of_atoms": 0.364, "formation_energy_eV_per_atom": -2.128, "structure_is_from": "the Materials Project"}, {"formula": "RbCe2S6", "space_group": "Immm", "share_of_atoms": 0.273, "formation_energy_eV_per_atom": -1.725, "structure_is_by_analogy": true}, {"formula": "MgS", "space_group": "Fm-3m", "share_of_atoms": 0.182, "formation_energy_eV_per_atom": -1.699, "structure_is_from": "the Materials Project"}, {"formula": "Rb2CeS3", "space_group": "C2/m", "share_of_atoms": 0.182, "formation_energy_eV_per_atom": -1.811, "structure_is_from": "Alexandria"}], "energy_above_that_mixture_meV_per_atom": 61}, "structure": {"cell": {"a": 6.907, "b": 11.95, "c": 8.047, "beta": 106.32}, "sites": [["Rb", "4g", 0, 0.1646, 0], ["Ce", "4h", 0, 0.3339, 0.5], ["Mg", "2c", 0, 0, 0.5], ["S", "4i", 0.2634, 0, 0.3162], ["S", "8j", 0.226, 0.1659, 0.6867]], "relaxed_in": "r²SCAN+rVV10", "before_relaxation": {"source": "a calculated one from the Alexandria database", "space_group": "C2/m", "cell": {"a": 6.96, "b": 12.095, "c": 8.131, "beta": 106.15}, "sites": [["Rb", "4g", 0, 0.1642, 0], ["Ce", "4h", 0, 0.3342, 0.5], ["Mg", "2c", 0, 0, 0.5], ["S", "4i", 0.2641, 0, 0.3193], ["S", "8j", 0.2251, 0.1673, 0.6839]]}}, "notes_on_the_results": {"notes": ["Through its 6 S, Ce shares edges with 3 Ce and 3 Mg. Through its 6 S, Mg shares edges with 6 Ce. That count leaves out Rb.", "No moments survive from a start with parallel spins.", "The band gap is indirect, from a point near k = (0.33, 0.33, 0) to the zone-boundary point k = (0, 0, 0.5). The least direct gap lies at a point near k = (0.33, 0.32, 0.01). Here k is in the reciprocal axes of the conventional cell.", "Its Ce comes out tetravalent, with no moment, which is doubtful in a compound without N, O, F or Cl: in our tests Ce was trivalent in all 30 such compounds that had a gap and a measured structure, though most of their formulas ask for that. So the real crystal, if it exists, may have moments on Ce, and then a narrower gap or none, whatever the method's usual error."]}, "run_times": {"relaxation_and_ground_state": ["The learned potential PET-MAD, first guess at the structure, which DFT may not use (11 atoms): 15 s on 4 vCPUs (Intel Xeon).", "r²SCAN+rVV10 single point (11 atoms, 30 k-points, spin-polarised): 28 s on 4 vCPUs (Intel Xeon).", "r²SCAN+rVV10 single point (11 atoms, 128 k-points): 7 s on 16 vCPUs (Intel Xeon).", "r²SCAN+rVV10 relaxation (11 atoms, 30 k-points, 5 steps): 11 s on 16 vCPUs (Intel Xeon).", "r²SCAN+rVV10 single point with band energies, 2 runs (11 atoms, 30 k-points): 6 s (bands at 61 k-points) and 7 s (bands at 77 k-points) on 16 vCPUs (Intel Xeon).", "Together these used 11 vCPU-minutes."]}}